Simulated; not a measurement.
{"conductor": "Al (fcc)", "boundary": "Σ73 (830)[001] symmetric tilt boundary", "disorientation_deg": 41.1, "series": ["The resistance of grain boundaries in Al (fcc): symmetric tilt about [001]", "The resistance of the Σ73 (830)[001] symmetric tilt boundary in cubic conductors"], "method": "Landauer transmission at zero bias between two semi-infinite perfect crystals, from plane-wave PAW DFT in our DFT code, in r²SCAN, PBEsol and LAK (the meta-GGA of Lebeda, Aschebrock and Kümmel), all on one structure. The junction's potential comes from a slab of 213 atoms, with about 15 Å or more of each crystal, k-points that span 38 Å or more, a Gaussian smearing of 0.1 eV and no search for lower electronic states. Each crystal's potential comes from a bulk run of its own. The plane waves fade out smoothly around 300 eV in r²SCAN, 300 eV in PBEsol and 570 eV in LAK. The conductance per area, G, is averaged over the electrons' energies at 300 K, with the atoms at rest, and is summed over 549 inequivalent k-points in r²SCAN, which the program refined. With G₁ and G₂ the perfect crystals' ballistic conductances, the specific resistance is 1/G − (1/G₁ + 1/G₂)/2, a formula that takes the arriving electrons' directions to be randomised. 1 fΩ m² is 10⁻¹⁵ Ω m². In r²SCAN, PBEsol and LAK we left out the program's second self-consistent run, at 300 K and on refined k-points.", "structure_found_by": "The clean boundary is flat, ordered and at 0 K. 4,058 trials on interatomic potentials, ranked by the learned potential PET-MAD, proposed its forms. r²SCAN relaxed the best in a periodic bicrystal, whose boundaries are about 14 Å apart, and this is the lowest that ended soundly, or the simplest that ties with it. It was then set between two perfect crystals at r²SCAN's lattice, which were held at the offset of that bicrystal's grains, and r²SCAN relaxed the 20 Å between them again, in a slab with about 7 Å or more of each.", "tests": "On 15 ordered grain boundaries in 11 conductors, 25 Å of each crystal in the slab changed the resistance by at most 0.5%. Relaxing a region about 10 Å thicker around each of those boundaries changed its resistance by at most 2%. As a second code, SIESTA with TBtrans repeated 200 of our smaller ordered boundaries in PBEsol, on the same structures and by the same formula. Of those, 95 had a guest, and 183 were drawn at random. It gave no result on 2 more. Our DFT code's whole resistance differed from SIESTA's by a median 1.3%, and by at most 20%.", "lab_check": "This method missed its lab check. As a share of what measured polycrystals show for each boundary crossed, which is itself uncertain by up to twofold, the median resistance of clean coincidence boundaries was about 90% in Al, 20% in Cu and 20% in Ni. Against less certain measurements it was about 50% in Au and 80% in Mo. Aluminium's coherent twin resisted 9 times as much as in its one measurement, in each of two programs. Earlier studies by this method missed too, as real boundaries in bulk metals resisted more than the calculated ones.", "results": {"r²SCAN": {"specific_resistance_fOhm_m2": 0.35, "conductance_per_fOhm_m2": 0.9525, "perfect_crystal's_ballistic_conductance_per_fOhm_m2": 1.43, "percent_of_channels_reflected": 33.3, "program's_estimate_of_the_k_sum's_error_in_the_conductance_percent": 0.6}, "PBEsol": {"specific_resistance_fOhm_m2": 0.324, "conductance_per_fOhm_m2": 1.015, "perfect_crystal's_ballistic_conductance_per_fOhm_m2": 1.51, "percent_of_channels_reflected": 32.9, "program's_estimate_of_the_k_sum's_error_in_the_conductance_percent": 0.8}, "LAK": {"specific_resistance_fOhm_m2": 0.356, "conductance_per_fOhm_m2": 0.9345, "perfect_crystal's_ballistic_conductance_per_fOhm_m2": 1.4, "percent_of_channels_reflected": 33.2, "program's_estimate_of_the_k_sum's_error_in_the_conductance_percent": 0.7}}, "range_across_methods_as_percent_of_their_mean": 9.3, "resistivity_that_one_such_boundary_across_a_line_every_10_nm_would_add_uOhm_cm": {"r²SCAN": 3.5, "PBEsol": 3.24, "LAK": 3.56}, "copper_calculated_likewise": {"boundary": "Σ73 (830)[001] symmetric tilt boundary", "specific_resistance_fOhm_m2": {"r²SCAN": 0.154, "PBEsol": 0.152, "LAK": 0.158}, "this_boundary's_over_that": {"r²SCAN": 2.3, "PBEsol": 2.1, "LAK": 2.3}}, "the_boundary": {"about": "In r²SCAN, for the clean boundary in the periodic bicrystal. A bond joins atoms within 3.41 Å. An atom is disturbed if its neighbours lie, as a root mean square, over a tenth of the shortest bond from their places in either grain.", "lattice_constants_A": [3.995, 3.995, 3.995], "energy_J_m2": 0.685, "excess_volume_A3_per_A2": 0.47, "repeat's_area_A2": 68.2, "the_boundary's_plane_is": "a mirror", "disturbed_atoms_per_nm2": 24.9, "net_bonds_missing_per_nm2": 13.2, "shortest_distances_A": {"bicrystal": {"Al–Al": 2.51}, "bulk": {"Al–Al": 2.82}}}, "its_electrons": {"method": "r²SCAN", "percent_reflected_at_0.15_eV_below_the_Fermi_level_at_it_and_0.15_eV_above": [32, 33, 34]}, "structure": {"repeat_in_the_plane_A": [[3.9947, 0.0, 0.0], [-1.9973, 17.0652, 0.0]], "lower_crystal": {"fills_the_heights_below_A": 4.093, "vectors_A": [[-3.9947, 0.0, 0.0], [-1.9973, -17.0652, 0.0], [0.0, -6.3118, 0.2338]], "atoms_A": [["Al", -0.999, 11.688, 7.015]]}, "atoms_between_A": [["Al", 0.999, 2.104, 4.212], ["Al", -0.999, 12.844, 4.439], ["Al", 2.996, 6.529, 4.69], ["Al", 2.996, 0.239, 4.908], ["Al", 0.999, 10.964, 5.144], ["Al", 0.999, 4.664, 5.388], ["Al", -0.999, 15.426, 5.593], ["Al", -0.999, 9.08, 5.853], ["Al", 2.996, 2.804, 6.09], ["Al", 0.999, 13.545, 6.292], ["Al", 0.999, 7.212, 6.569], ["Al", 0.999, 0.936, 6.775], ["Al", -0.999, 11.651, 6.994], ["Al", 2.996, 5.354, 7.284], ["Al", 0.999, 16.133, 7.461], ["Al", 0.999, 9.767, 7.723], ["Al", 0.999, 3.502, 7.977], ["Al", -0.999, 14.251, 8.13], ["Al", 2.996, 7.892, 8.454], ["Al", 2.996, 1.64, 8.658], ["Al", 0.999, 12.356, 8.826], ["Al", 0.999, 6.042, 9.179], ["Al", -0.999, 16.832, 9.324], ["Al", -0.999, 10.457, 9.563], ["Al", 2.996, 4.211, 9.904], ["Al", 0.999, 14.966, 10.006], ["Al", 0.999, 8.591, 10.321], ["Al", 0.999, 2.356, 10.517], ["Al", -0.999, 13.09, 10.616], ["Al", 2.996, 6.73, 11.128], ["Al", 2.996, 0.445, 11.231], ["Al", 0.999, 11.151, 11.374], ["Al", 0.999, 4.924, 11.851], ["Al", -0.999, 15.667, 11.897], ["Al", -0.999, 9.273, 12.245], ["Al", 2.996, 3.04, 12.447], ["Al", 0.999, 13.786, 12.504], ["Al", 0.999, 7.449, 12.947], ["Al", 0.999, 1.101, 12.976], ["Al", -0.999, 11.86, 13.01], ["Al", -0.999, 14.361, 14.263], ["Al", 0.999, 3.605, 14.263], ["Al", 0.999, 16.417, 14.263], ["Al", 0.999, 10.052, 14.263], ["Al", 2.996, 5.657, 14.263], ["Al", -0.999, 11.86, 15.517], ["Al", 0.999, 1.101, 15.55], ["Al", 0.999, 7.449, 15.58], ["Al", 0.999, 13.786, 16.023], ["Al", 2.996, 3.04, 16.08], ["Al", -0.999, 9.273, 16.282], ["Al", -0.999, 15.667, 16.629], ["Al", 0.999, 4.924, 16.676], ["Al", 0.999, 11.151, 17.153], ["Al", 2.996, 0.445, 17.295], ["Al", 2.996, 6.73, 17.398], ["Al", -0.999, 13.09, 17.911], ["Al", 0.999, 2.356, 18.009], ["Al", 0.999, 8.591, 18.205], ["Al", 0.999, 14.966, 18.52], ["Al", 2.996, 4.211, 18.623], ["Al", -0.999, 10.457, 18.963], ["Al", -0.999, 16.832, 19.202], ["Al", 0.999, 6.042, 19.347], ["Al", 0.999, 12.356, 19.701], ["Al", 2.996, 1.64, 19.868], ["Al", 2.996, 7.892, 20.072], ["Al", -0.999, 14.251, 20.396], ["Al", 0.999, 3.502, 20.55], ["Al", 0.999, 9.767, 20.804], ["Al", 0.999, 16.133, 21.066], ["Al", 2.996, 5.354, 21.243], ["Al", -0.999, 11.651, 21.532], ["Al", 0.999, 0.936, 21.752], ["Al", 0.999, 7.212, 21.958], ["Al", 0.999, 13.545, 22.234], ["Al", 2.996, 2.804, 22.437], ["Al", -0.999, 9.08, 22.674], ["Al", -0.999, 15.426, 22.934], ["Al", 0.999, 4.664, 23.138], ["Al", 0.999, 10.964, 23.382], ["Al", 2.996, 0.239, 23.619], ["Al", 2.996, 6.529, 23.837], ["Al", -0.999, 12.844, 24.088], ["Al", 0.999, 2.104, 24.314]], "upper_crystal": {"fills_the_heights_above_A": 24.434, "vectors_A": [[3.9947, 0.0, 0.0], [1.9973, 17.0652, 0.0], [0.0, 6.3118, 0.2338]], "atoms_A": [["Al", 2.996, 5.377, 21.278]]}}, "run_times": ["r²SCAN relaxation between two leads, in our DFT code (145 atoms): 12 s on one H100.", "r²SCAN transmission in our DFT code (213 atoms): 97 s on one H100.", "PBEsol transmission in our DFT code (213 atoms): 79 s on one H100.", "LAK transmission in our DFT code (213 atoms): 153 s on one H100."]}